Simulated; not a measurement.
{"formula": "Ca2Cu4InGa3", "space_group": "P-4m2", "property": "relaxed structure and formation energy", "method": {"name": "r²SCAN", "program": "dft", "known_error": "On alloys and other crystals with few anions or none in our tests, it missed measured formation enthalpies by 0.05 eV per atom and volumes by 1.5% on average. Its competing phases and elements may have used any of our builds. Put on one zero, their energies agreed within 0.13 meV per atom in nine of ten, but about one magnetic run in fifty ended in another state."}, "notes": ["A learned potential took the relaxation's first steps, and DFT finished it. No distortion of lower symmetry was looked for, except any that an order of spins or orbitals brings, so the crystal may be unstable against one.", "The hull is built from a list of measured and predicted phases of these elements, in the same method. Most of those were relaxed by a learned potential and then loosely by DFT, which in a few left the potential's cell as it was.", "In our tests the cohesive energies of 22 transition metals missed by 0.4 eV per atom on average, and a compound carries its elements' errors in proportion.", "The states at the Fermi level are averaged over about 0.1 eV.", "A label such as Cu1 counts that element's sites, in the structure's order.", "The formation energy is relative to fcc Ca, fcc Cu, tetragonal In and α-Ga.", "Our list of phases has no other structure of this formula, so none was compared."], "structure": {"cell": {"a": 4.224, "c": 10.252}, "sites": [["Ca", "2g", 0, 0.5, 0.2387], ["Cu", "1a", 0, 0, 0], ["Cu", "1b", 0.5, 0.5, 0], ["Cu", "2g", 0, 0.5, 0.6472], ["In", "1c", 0.5, 0.5, 0.5], ["Ga", "1d", 0, 0, 0.5], ["Ga", "2g", 0, 0.5, 0.8829]], "relaxed_in": "r²SCAN", "before_relaxation": {"source": "a calculated one from the Alexandria database", "space_group": "P-4m2", "cell": {"a": 4.254, "c": 10.45}, "sites": [["Ca", "2g", 0, 0.5, 0.2383], ["Cu", "1a", 0, 0, 0], ["Cu", "1b", 0.5, 0.5, 0], ["Cu", "2g", 0, 0.5, 0.6482], ["In", "1c", 0.5, 0.5, 0.5], ["Ga", "1d", 0, 0, 0.5], ["Ga", "2g", 0, 0.5, 0.881]]}}, "values": {"formation_energy_eV_per_atom": -0.313, "energy_above_hull_meV_per_atom": 47, "cohesive_energy_eV_per_atom": 3.38, "band_gap_eV": 0.0, "states_at_fermi_level_per_eV_per_atom": 0.43, "unenhanced_sommerfeld_coefficient_mJ_per_K2_per_mol_of_atoms": 1.01, "density_g_per_cm3": 5.98, "volume_Å3_per_atom": 18.29, "magnetic_order": "none", "dimensions_of_bonding": 3, "is_polar": false, "nearest_neighbours_Å": {"Cu–Ga": 2.42, "Cu–In": 2.6, "Ca–Cu": 3.21}, "neighbours": {"Ca": "8 Cu (4 at 3.21 and 4 at 3.23 Å), 6 Ga (4 at 3.24 and 2 at 3.41 Å) and 2 In at 3.41 Å", "Cu1 and Cu2": "4 Ga at 2.43 Å, 4 Cu at 2.99 Å and 4 Ca at 3.23 Å [distorted cuboctahedron]", "Cu3": "3 Ga (1 at 2.42 and 2 at 2.60 Å), 2 In at 2.60 Å and 4 Ca at 3.21 Å", "In": "4 Cu at 2.60 Å, 4 Ga at 2.99 Å and 4 Ca at 3.41 Å [distorted cuboctahedron]", "Ga1": "4 Cu at 2.60 Å, 4 In at 2.99 Å and 4 Ca at 3.41 Å [distorted cuboctahedron]", "Ga2": "5 Cu (1 at 2.42 and 4 at 2.43 Å) and 4 Ca at 3.24 Å"}, "shortest_distances_of_other_pairs_Å": {"Ga–Ga": 3.83}, "lowest_mixture_of_other_formulas": [{"formula": "CaGa2", "space_group": "P6_3/mmc", "share_of_atoms": 0.45, "formation_energy_eV_per_atom": -0.601, "structure_is_from": "the Materials Project"}, {"formula": "Cu", "share_of_atoms": 0.4}, {"formula": "CaIn2", "space_group": "P6_3/mmc", "share_of_atoms": 0.15, "formation_energy_eV_per_atom": -0.594, "structure_is_from": "the Materials Project"}], "energy_above_that_mixture_meV_per_atom": 47}, "notes_on_the_results": {"notes": ["No lower state came from starting with parallel spins."]}, "run_times": {"relaxation_and_ground_state": ["The learned potential PET-MAD, first guess at the structure, which DFT may not use (10 atoms): 12 s on 4 vCPUs (AMD EPYC).", "r²SCAN single point, 5 runs (10 atoms): from 11 s (196 k-points, light settings) to 28 s (486 k-points) on 4 vCPUs (AMD EPYC), summing to 1.8 min.", "r²SCAN relaxation (10 atoms, 216 k-points, 5 steps): 9 s on 16 vCPUs (AMD EPYC).", "r²SCAN single point with band energies (10 atoms, 256 k-points, bands at 126 k-points): 20 s on 16 vCPUs (AMD EPYC).", "Together these used 16 vCPU-minutes."]}}